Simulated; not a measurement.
{"series": "Cu(Cp)* (Cp is cyclopentadienyl, C5H5), on the clean faces of conductors", "what_changes": "the face", "about": "These values are gathered from the members' own records, and the series may have further members that aren't given here. A pair of members is compared in the methods that have both. The methods disagree on it if two put it in opposite orders, each by more than any stated margin, and it's otherwise too close to tell if one is within that margin. Signs are counted likewise. A percentage is null where the mean size is within the margin. Agreement between methods doesn't show that they're right.", "quantities": [{"quantity": "the energy of Cu(solid) + 5 CH4(g) → Cu(Cp)* + 7.5 H2(g), in eV", "methods_and_checks": ["Plane-wave PAW DFT. rev-vdW-DF2 made the structures and vibrations, from starts that learned potentials proposed, and r²SCAN+rVV10, optB88-vdW and RPBE are single points on those structures. optB88-vdW is close kin to rev-vdW-DF2, so their agreement shows little, and RPBE has no dispersion, so it binds large fragments too weakly. A star marks what is adsorbed. Each fragment is alone in its cell on a clean face, where a film that grows is crowded and rough. Energies are electronic, with no zero-point energy unless they say so. Against 9 binding energies of H, O and small molecules on Ru, Rh and Ir, derived from measurements, the mean absolute error was 0.33 eV (29% of the mean size) in rev-vdW-DF2, 0.49 (43%) in r²SCAN+rVV10, 0.33 (29%) in optB88-vdW and 0.29 (25%) in RPBE. In rev-vdW-DF2, all of them were too strong. RPBE's error is mostly that of NH₃ and two alkanes, which it binds too weakly or not at all. In rev-vdW-DF2, 7 differences between them of over 0.2 eV (0.61 on average) were 25% off, and 100% had the right sign. So rev-vdW-DF2 missed our pass mark (0.2 eV and 25%, with differences under 50% off and 85% right in sign). Trends between faces are barely tested. No measured case had a halogen, a precursor or a large ligand, or was on Mo or a compound. In all 26 whole reactions that were checked against tabulated enthalpies (of metal halides, carbonyls and RuO₄), all four methods put the way from the gaseous precursor to the film too far uphill, by a mean 1.6 to 1.9 eV a molecule (47% to 57% of the mean size). Their spread doesn't show this error, and how it's shared among the steps is unknown."], "members": [{"member": "Cu(111)", "rev-vdW-DF2": 5.83, "r²SCAN+rVV10": 6.38, "optB88-vdW": 5.76, "RPBE": 6.9}, {"member": "η₂-CuAl(001)", "rev-vdW-DF2": 5.27, "r²SCAN+rVV10": 5.9, "optB88-vdW": 5.23, "RPBE": 6.39}, {"member": "θ-CuAl₂(001)", "rev-vdW-DF2": 5.32, "r²SCAN+rVV10": 6.0, "optB88-vdW": 5.25, "RPBE": 6.23}, {"member": "θ-CuAl₂(101)", "rev-vdW-DF2": 5.1, "r²SCAN+rVV10": 5.6, "optB88-vdW": 5.1, "RPBE": 6.44}], "agreement": {"margin": 0.05, "all methods but RPBE": {"on_each_member's_sign": {"agree": 4, "disagree": 0}, "on_each_pair's_order": {"agree": 5, "disagree": 0, "too_close_to_tell": 1}}, "all methods": {"on_each_member's_sign": {"agree": 4, "disagree": 0}, "on_each_pair's_order": {"agree": 3, "disagree": 2, "too_close_to_tell": 1}}, "r²SCAN+rVV10 against rev-vdW-DF2": {"on_each_member's_sign": {"agree": 4, "disagree": 0}, "on_each_pair's_order": {"agree": 5, "disagree": 0, "too_close_to_tell": 1}, "mean_difference": 0.59, "mean_absolute_difference_as_percent_of_the_mean_size": 11.0, "mean_absolute_difference_in_changes_between_members_as_percent_of_their_mean_size": 27.7}, "optB88-vdW against rev-vdW-DF2": {"on_each_member's_sign": {"agree": 4, "disagree": 0}, "on_each_pair's_order": {"agree": 5, "disagree": 0, "too_close_to_tell": 1}, "mean_difference": -0.045, "mean_absolute_difference_as_percent_of_the_mean_size": 0.8, "mean_absolute_difference_in_changes_between_members_as_percent_of_their_mean_size": 10.7}, "RPBE against rev-vdW-DF2": {"on_each_member's_sign": {"agree": 4, "disagree": 0}, "on_each_pair's_order": {"agree": 3, "disagree": 1, "too_close_to_tell": 2}, "mean_difference": 1.11, "mean_absolute_difference_as_percent_of_the_mean_size": 20.6, "mean_absolute_difference_in_changes_between_members_as_percent_of_their_mean_size": 59.8}}}]}